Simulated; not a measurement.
{"formula": "MgZr2Sn", "space_group": "P4/mmm", "property": "relaxed structure and formation energy", "method": {"name": "r²SCAN", "program": "dft", "known_error": "On alloys and other crystals with few anions or none in our tests, it missed measured formation enthalpies by 0.05 eV per atom and volumes by 1.5% on average. Its competing phases and elements may have used any of our builds. Put on one zero, their energies agreed within 0.13 meV per atom in nine of ten, but about one magnetic run in fifty ended in another state."}, "notes": ["A learned potential took the relaxation's first steps, and DFT finished it. No distortion of lower symmetry was looked for, except any that an order of spins or orbitals brings, so the crystal may be unstable against one.", "The values with spin–orbit coupling rest on a further run, with no atom moved. All the others leave it out.", "The hull is built from a list of measured and predicted phases of these elements, in the same method. Most of those were relaxed by a learned potential and then loosely by DFT, which in a few left the potential's cell as it was.", "In our tests the cohesive energies of 22 transition metals missed by 0.4 eV per atom on average, and a compound carries its elements' errors in proportion.", "The states at the Fermi level are averaged over about 0.1 eV.", "The formation energy is relative to hcp Mg, ω-Zr (lower in r²SCAN than its usual form) and grey Sn.", "Our list of phases has no other structure of this formula, so none was compared.", "r²SCAN puts grey tin, the reference for Sn, about 0.1 eV per atom too far below white tin, the metal (against the real difference in Mehl et al., arXiv:2010.07168). So a metal's formation energy can be about 0.1 eV too high for each Sn atom, as our fit to measured intermetallics also finds, with a wide scatter. That changes its energy above the hull only where elemental Sn is a competing phase."], "values": {"formation_energy_eV_per_atom": -0.338, "energy_above_hull_meV_per_atom": 88, "cohesive_energy_eV_per_atom": 4.43, "band_gap_eV": 0.0, "states_at_fermi_level_per_eV_per_atom": 0.81, "unenhanced_sommerfeld_coefficient_mJ_per_K2_per_mol_of_atoms": 1.9, "density_g_per_cm3": 6.21, "volume_Å3_per_atom": 21.75, "magnetic_order": "none", "formation_energy_with_spin_orbit_eV_per_atom": -0.339, "band_gap_with_spin_orbit_eV": 0.0, "states_at_fermi_level_with_spin_orbit_per_eV_per_atom": 0.81, "dimensions_of_bonding": 3, "is_polar": false, "nearest_neighbours_Å": {"Mg–Sn": 3.1, "Zr–Zr": 3.1}, "neighbours": {"Mg": "4 Sn at 3.10 Å and 8 Zr at 3.15 Å [cuboctahedron]", "Zr": "4 Zr at 3.10 Å, 4 Mg at 3.15 Å and 4 Sn at 3.15 Å [cuboctahedron]", "Sn": "4 Mg at 3.10 Å and 8 Zr at 3.15 Å [cuboctahedron]"}, "lowest_mixture_of_other_formulas": [{"formula": "Zr5Sn3", "space_group": "P6_3/mcm", "share_of_atoms": 0.667, "formation_energy_eV_per_atom": -0.633, "structure_is_from": "the Materials Project"}, {"formula": "MgZr", "space_group": "P4/nmm", "share_of_atoms": 0.167, "formation_energy_eV_per_atom": -0.023, "structure_is_from": "OQMD"}, {"formula": "Mg", "share_of_atoms": 0.167}], "energy_above_that_mixture_meV_per_atom": 88}, "structure": {"cell": {"a": 4.387, "c": 4.521}, "sites": [["Mg", "1a", 0, 0, 0], ["Zr", "2e", 0, 0.5, 0.5], ["Sn", "1c", 0.5, 0.5, 0]], "relaxed_in": "r²SCAN", "before_relaxation": {"source": "a calculated one from the Alexandria database", "space_group": "P4/mmm", "cell": {"a": 4.399, "c": 4.516}, "sites": [["Mg", "1a", 0, 0, 0], ["Zr", "2e", 0, 0.5, 0.5], ["Sn", "1c", 0.5, 0.5, 0]]}}, "notes_on_the_results": {"notes": ["No lower state came from starting with parallel or opposed spins."]}, "run_times": {"relaxation_and_ground_state": ["The learned potential PET-MAD, first guess at the structure, which DFT may not use (4 atoms): 13 s on 4 vCPUs (Intel Xeon).", "r²SCAN single point, 17 runs: from 5 s (4 atoms, 360 k-points, light settings) to 21 s (8 atoms, 180 k-points, spin-polarised, light settings) on 4 vCPUs (Intel Xeon), summing to 3.0 min.", "r²SCAN relaxation (4 atoms, 432 k-points, 5 steps): 10 s on 4 vCPUs (Intel Xeon).", "r²SCAN relaxation (4 atoms, 2,420 k-points, 5 steps): 10 s on 16 vCPUs (Intel Xeon).", "r²SCAN single point with band energies (4 atoms, 490 k-points, bands at 238 k-points): 10 s on 4 vCPUs (Intel Xeon).", "r²SCAN single point with density of states (4 atoms, 13×13×13 k-mesh): 23 s on 4 vCPUs (Intel Xeon).", "r²SCAN+SOC single point with density of states (4 atoms, 13×13×13 k-mesh): 23 s on 16 vCPUs (Intel Xeon).", "Together these used 25 vCPU-minutes."]}}